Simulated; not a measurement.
{"formula": "RbI", "space_group": "Pm-3m", "property": "Bader charges", "method": {"name": "r²SCAN+rVV10, with Bader's analysis of the density", "program": "our DFT code", "known_error": "In our tests on over 100 crystals, our DFT code's and VASP's mean charges of an element differed by 0.01 e in the median, and by about 0.3 e at most, in perchlorates, where our DFT code's match a calculation with all the electrons."}, "notes": ["A Bader charge is not an oxidation state: in a salt it's usually smaller, and in an alloy it also counts how the atoms share the space.", "Our own script averages the atoms' charges, and gives any maximum of the density on a bond between two like atoms of a non-metal or metalloid to those atoms.", "The values leave out spin–orbit coupling.", "The remaining notes are on the crystal's structure and ground state.", "The gap of a halide in r²SCAN+rVV10 is typically 25 to 35% too narrow, by our tests."], "structure": {"cell": {"a": 4.368}, "sites": [["Rb", "1a", 0, 0, 0], ["I", "1b", 0.5, 0.5, 0.5]], "relaxed_in": "r²SCAN+rVV10", "starting_structure": "a calculated one from the Materials Project"}, "values": {"mean_charges_e": {"Rb": 0.82, "I": -0.82}, "mean_basin_volumes_Å3": {"Rb": 29.6, "I": 53.8}}, "ground_state": {"method": "r²SCAN+rVV10", "program": "our DFT code", "energy_above_hull_meV_per_atom": 0, "magnetic_order": "none"}, "run_times": {"this_property": ["Our DFT code, r²SCAN+rVV10 single point with Bader charges (2 atoms, 500 k-points): 3 s on 4 vCPUs (AMD EPYC)."]}}